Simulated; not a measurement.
{"film": "NiAl", "face": "NiAl(100)", "precursor": "Ni(dmap)2", "co_reactants": ["AlCl3", "H2"], "abbreviations": {"Hdmap": "1-dimethylamino-2-propanol, C5H13NO", "dmap": "1-dimethylamino-2-propoxide, C5H12NO"}, "about": "A calculated cycle of thermal atomic layer deposition (ALD), in growth on one face of the film itself, so it says nothing of nucleation on another material. Its values are calculated, and use a measurement only where they say so. The precursor and the process may never have been tried, and volatility wasn't calculated. * marks an adsorbed species, (g) a gas and (s) a solid. Formulas show which atoms are joined, and no multiple bonds.", "caveat": "In rev-vdW-DF2's tests of this slab with Cl, CO and an adatom, a finer k-mesh than the energies' moved an energy of adsorption by up to 0.02 eV (1.4%), a wider cell (where the site was the same) by 0.007 eV (0.4%), and more held layers by 0.03 eV (1.9%), where the percentages are of those energies' mean size.", "series": ["Thermal ALD on NiAl(100) with AlCl3 and then H2, in which the metal's precursor changes", "Thermal ALD on NiAl(100) from Ni(dmap)2, in which the co-reactant changes", "Thermal ALD from Ni(dmap)2 and AlCl3 and then H2, in which the film or its face changes"], "conditions": "Ni(dmap)2 at 10 Pa for 2 s, then AlCl3 at 100 Pa for 10 s, then H2 at 100 Pa for 10 s, each followed by 5 s in vacuum. Single AlCl3 units are in equilibrium with larger molecules, which are taken to land as such units with no barrier.", "method": {"slab": "The slab was cut from the crystal at rev-vdW-DF2's lattice (a = 2.881 Å), and is 8.6 Å thick, with its lowest 57% of atoms held and Al outermost. In rev-vdW-DF2 its surface energy is 26% above that of the lowest face that was tried, (110), at chemical potentials midway between those of the film's equilibria with its two neighbouring solids.", "dft": "Plane-wave PAW DFT in our DFT code. Each adsorbed fragment and each step was calculated alone on a slab about 11 to 14 Å wide. Learned potentials proposed poses and paths, and rev-vdW-DF2 gave the structures and the adsorbates' harmonic vibrations. r²SCAN+rVV10, optB88-vdW and RPBE are single points on those. optB88-vdW is close kin to rev-vdW-DF2, so their agreement shows little. RPBE has no dispersion, and can leave a molecule unbound on those structures, which acts as a false barrier to its landing, so its kinetics means little for bulky precursors.", "network": "The steps were listed by rule: the loss of each ligand, the scissions of small fragments, chosen transfers of H and of ligands, and the ways to volatile products. A step outside that list may be faster. A metal complex or silane that any of our cycles doses is taken only in the pose in which it lands, even where a step makes it on the face. Some have a form that is lower by 0.2 to about 2 eV, so such a step can be far too slow. A larger ligand breaks down only by the one or two routes that a rough search with the learned potential PET-MAD found easiest, and takes H in one order. That choice matters: for one Ru precursor, adding other cycles' carbon fragments cut the growth 7 to 600 times, and the precursor's own deposition thousands of times. The co-reactant by itself runs on all this cycle's steps, which depend on the precursor's ligands, so its own deposit, and whether growth counts as self-limited, can differ greatly between cycles on one face.", "rates": "Harmonic transition-state theory, on the adsorbates' own modes less a saddle's lowest, with those under 50 cm⁻¹ raised to that, and ideal gases with their full entropy. There's no tunnelling, and equivalent paths count once. Diffusion and a molecule's landing in its adsorbed state are assumed to have no barrier. An atom joins or leaves a solid, with no barrier, as a bare adatom. On a flat face a lone one usually lies well above the solid, so the last ligand may leave more easily at a real step or island. A metal atom can also do so with one of the face's O, as at a kink, and in a further run with one halogen. Either can give etching, which may or may not be real. Where DFT's layers of a compound film's own elements, or of Al or Zn, gather into islands, atoms also pass straight between those and the solids, which can speed etching as well as growth, though a step's values are a lone adatom's. Other atoms first have to leave theirs.", "simulation": "Our own mean-field rate equations, with 15 sites a nm² and nothing fitted to measurements, ran from the clean face for up to 100 cycles. Residues can go on building up for thousands, so even a growth that isn't marked as still changing may later fall, or stop. By-products never return, one with a metal, Si or B but no C or H leaves no faster than its vapour pressure in that functional allows (where it isn't also a reactant, and the calculated solids and 100 Pa of O2 can make it up; RPBE's is often many powers of ten above the others', and can give false etching), and the face keeps its structure. In a cycle, residues stay on top and block the face, and a solid that their chemical potentials favour is only noted. The precursor was also run by itself, on the steps that all its cycles on this face share, and once more with its metal's carbides, nitrides, oxides and phosphides free to grow and one atomic layer of the film within reach. Any carbon of its own can also become graphite, with no barrier, in a third such run, and in no other. In those three its own O, and its N except on a nitride, are crowded as its other fragments are. No other solid has a surface of its own, so the model can miss the growth of an oxide that ends a real window. The cycles ended sooner only where they repeated exactly, or were very slow to integrate. Any others are marked as still changing if their deposit varied by over 5% plus 0.005 atoms a nm² in the last 30, unless they swing. A swing's mean can depend on the time steps. The metal and each calculated compound of the film's two elements can grow, with no barrier to nucleation or to mixing, though a bare metal atom reaches a compound only through its pure solid, and one atomic layer of the earlier film can react in each cycle, or in the whole of a reactant's run by itself. Many windows rest on that depth. Bare foreign adatoms that are under 1e-20 a site name no solid, unless the face also holds islands of them, or bare carbon chains.", "crowding": "A fragment's binding weakens as in DFT's layers of it, or of one with the same two or more atoms other than H, and steeply beyond the densest, which a small cell can make too sharp for a large ligand. Any other, and NH3, is raised by the layer's spreading pressure times its van der Waals footprint, and if it's volatile by at most its binding. Any attraction in DFT's layers is left out, unless single atoms gather into islands. A gas with a calculated vapour pressure counts as volatile above 1e-4 Pa, a sharp switch that can itself start or stop the growth. Only this cycle's own layers lend their curves, so another cycle on this face may crowd the same fragment differently. A molecule that may lie on top of the layer takes almost no room, so one that evaporates slowly can pile up past a layer. A metal complex's saddle is raised as its reactants are, and any other by the mean of its two sides. There are no hydrogen bonds between unlike species, so NH3 and H2O are hindered too much. In 5678 of our rev-vdW-DF2 calculations of a fragment or a saddle in a layer of another, made after this rule was chosen, the mean rise was 0.52 eV, and 0.80 eV by this rule, whose mean error was 0.50 eV (77% of the rises' mean size). 40% of those layers were of O, CO, Cl or F, and 75% on pure metals. A full layer can jam, since a step's products need their whole size in it, which can give a false lack of growth. Growth can be very sensitive to those sizes: making one residue 7% smaller cut one cycle's a hundredfold, and giving fragments that differ only in H their own sizes, in place of one, moved some onsets by over 200 K, in several functionals alike. The model also assumes that H crowds only H, that bare metal atoms crowd only each other, that a co-reactant's own O, N, halogen, Si, B, Al or Zn species crowd only each other (but for O beside a halide or oxide precursor), and that all the rest crowd each other. In DFT's layers those groups do crowd each other. The assumption stands in for a real layer's defects and for reactions on top of it, so the groups' amounts can add up to more than a real face holds. One further run has a single group. Where a layer was calculated in two cells, and its lone fragment binds more strongly in the wider one than in the narrower, that gain is left out, as is any smaller repulsion."}, "checks_against_measurements": ["This model missed our pass mark against published processes (70% of each outcome right, and temperatures within 50 K, better than guessing their median and 75% in order). So did an earlier version, whose cases guided its changes. It ran at its own doses, on flat faces, and is fitted to no case, but wasn't built blind to any. Growth counted, self-limited or not, at any temperature that the paper tried, unless one foreign solid stayed favoured. The figures are rev-vdW-DF2's. Its new cases are too few for a pass. Of 6 processes that grew the metal, it grew it in 3, but all of those are just old cases with one more dose. In 6 that grew an oxide or a nitride, it grew no metal, but nothing else either. For 7 precursors, its temperatures of decomposition were a mean 219 K from the published ones (42% of the absolute temperature; +162 K with its sign), or 120 K (23%; +40 K) if their carbon can become graphite, against 85 K for guessing their median. Many of the published ones are only upper bounds, and one is disputed. On the old cases, which are no test of the changes, it grew the metal in 19 of the 24 that did (RPBE in 4, and rev-vdW-DF2 in 2 if every adsorbate crowds every other), and wrongly in 3 of the 11 that didn't. It was off by 78 K (16%; +58 K) in 18 lowest reported temperatures of growth, against 47 K for guessing, and by 267 K (50%; +255 K) in 8 of decomposition, or 126 K (24%; +37 K) with graphite, against 86 K. Temperatures outside 50 to 650 °C count as those ends, and without graphite 9 of the 15 precursors didn't decompose below 650 °C. Most of the processes that grew the metal burn the ligands of Ru, Rh or Ir, and none confirms the model's growth from a chloride, or of a silicide or an aluminide.", "The model also missed our pass mark on published processes for Co, Cu, Ni, Pt, W and four nitrides, with no silicide or aluminide among them. They were listed beforehand, but the model was then changed after runs on closely related cycles, and a few weren't calculated. In rev-vdW-DF2 it grew the metal in 13 of 15 that did (7 if every adsorbate crowds every other, and 4 in RPBE), though two of those were only a Cu precursor's own decomposition. The count stayed at 13 until more of nitrogen's steps were added, which made it 14, but that came after these results had been seen, so the gain is no test. It grew the metal in just 2 of 12 more that had been set aside as poorer tests. It grew a conducting nitride in 2 of 10 that did, and only from 450 °C. Of 28 that gave an oxide, another nitride or nothing, it wrongly grew the conductor in 11 (4 with that crowding), and nothing in 14. With O₂ or O₃ as the only co-reactant, all 12 processes of Co, Cu, Ni and W really gave oxides, but it gave the metal in 7. It was off by a mean 122 K (23% of the absolute temperature; +89 K with its sign) in 11 lowest reported temperatures of growth, most of all on the nitrides, against 79 K for guessing their median. In 11 temperatures of decomposition, many only bounds and none on Cu or Ni, it was off by 264 K (51%; +264 K), or 135 K (26%; +84 K) with graphite, against 66 K. Those figures count as 650 °C the 2 that didn't grow below that, and the 7 that didn't decompose (1 with graphite).", "Against the tabulated enthalpies of 26 whole reactions of 12 precursors (halides, carbonyls and RuO₄), for each molecule of precursor, the mean absolute error was 1.57 eV (47% of the mean size) in rev-vdW-DF2, 1.59 (47%) in r²SCAN+rVV10, 1.94 (57%) in optB88-vdW and 1.76 (52%) in RPBE. Every one was too far uphill in every method, so the methods' spread doesn't show this error. VASP repeated three of them in all but RPBE, and was a further 0.05 to 0.36 eV uphill (2% to 13% of the error). In rev-vdW-DF2, 93 differences between them of over 0.3 eV (5.1 on average) were 15% off, and 95% had the right sign. So rev-vdW-DF2 missed our pass mark (0.5 eV and 15%). For 3 that burn two precursors' ligands, the mean absolute error was 5.53 eV (8.9% of the mean size) in rev-vdW-DF2, 4.46 (7.1%) in r²SCAN+rVV10, 5.67 (9.1%) in optB88-vdW and 4.88 (7.8%) in RPBE. So rev-vdW-DF2 missed our pass mark (the same).", "Against 15 barriers of small molecules on Ru, Rh, Ir and NiAl, derived from measurements (three are those of functionals that match molecular beams, one of them RPBE), the mean absolute error was 0.41 eV (46% of the mean size) in rev-vdW-DF2, 0.50 (55%) in r²SCAN+rVV10, 0.35 (39%) in optB88-vdW and 0.16 (18%) in RPBE. On average rev-vdW-DF2 put the 7 from the gas 0.56 eV (77%) too low, the 5 splittings on the surface 0.29 eV (31%) too low and the 3 recombinations 0.28 eV (22%) too high. In rev-vdW-DF2, 29 differences between them of over 0.2 eV (0.87 on average) were 58% off, and 86% had the right sign. So rev-vdW-DF2 missed our pass mark (0.2 eV and 25%, with differences under 50% off and 85% right in sign). RPBE met it. Trends between faces are barely tested. No measured case had a halogen, a precursor or a large ligand, or was on Mo or a silicide.", "Against 9 binding energies of H, O and small molecules on Ru, Rh and Ir, derived from measurements, the mean absolute error was 0.33 eV (29% of the mean size) in rev-vdW-DF2, 0.49 (43%) in r²SCAN+rVV10, 0.33 (29%) in optB88-vdW and 0.29 (25%) in RPBE. In rev-vdW-DF2, all of them were too strong. RPBE's error is mostly that of NH₃ and two alkanes, which it binds too weakly or not at all. In rev-vdW-DF2, 7 differences between them of over 0.2 eV (0.61 on average) were 25% off, and 100% had the right sign. So rev-vdW-DF2 missed our pass mark (0.2 eV and 25%, with differences under 50% off and 85% right in sign). Trends between faces are barely tested. No measured case had a halogen, a precursor or a large ligand, or was on Mo or a compound."], "this_network": {"fragments": 89, "steps": {"with a saddle": 128, "with no saddle on their lowest proposed path": 3, "with an estimated top": 5, "dropped, since a fragment of theirs falls apart by itself": 2, "left out for want of a value": 3}, "layers": 21, "left_out": ["AlCl* + H* → Al* + HCl*", "Ni(dmap)* + H* → Ni* + Hdmap*", "Ni(dmap)2* + H* → Ni(dmap)* + Hdmap*"]}, "how_steps_are_given": "Each functional's list is the reaction energy and the barrier (electronic, in eV), and log10 of the rate constant per second at 200, 300 and 400 °C. All are for the bare face, and count from reactants that lie apart, so crowding changes them. A rate is the constant times each reactant's coverage, and a landing's is for one site at its dose's pressure. The bonds and the prefactor are rev-vdW-DF2's, and the prefactor goes with the electronic barrier at 300 °C. The lists of fastest steps rank only scissions, chosen transfers and desorption, and not additions or most other reverse steps, which may be faster.", "cycle": {"simulation": "rev-vdW-DF2's at 50 °C", "outcome": "unlimited growth, off the film's composition, with solid Al2O3 favoured", "its last cycle's balance for each Ni atom, to two figures, without traces but with side reactions, which an endless supply of gas can make huge": "Ni(dmap)2(g) → Ni(s) + 2 CH3N(CH3)CH2C(CH3)O(g) + H2(g)", "doubt": "For its gases to leave at 50 °C, the model's crowding has to weaken their binding: CH3N(CH3)CH2C(CH3)O's by at least 1.9 eV. On a real face they may stay, or react in another way.", "route": "One closed route along that cycle's net flows, for one unit of Ni. Others run beside it, so its net reaction needn't be the balance. On balance this route takes up no AlCl3 and H2.", "net": {"reaction": "Ni(dmap)2(g) → Ni(s) + 2 CH3N(CH3)CH2C(CH3)O(g) + H2(g)", "electronic energy, and free energy at 200, 300 and 400 °C with each gas at 1 bar, in eV": {"rev-vdW-DF2": [1.03, -1.21, -1.61, -2.01], "r²SCAN+rVV10": [1.39, -0.84, -1.24, -1.64], "optB88-vdW": [1.13, -1.11, -1.51, -1.9], "RPBE": [0.17, -2.07, -2.47, -2.86]}, "agreement": "The functionals agree on the sign at 300 °C, where they differ by up to 1.23 eV, or 72% of its mean size.", "by_other_methods": {"about": "Enthalpy at 298 K, partly from measurement. The gases and the solid's free atoms are in each method, in Gaussians, with rev-vdW-DF2's vibrations. The atoms condense by their elements' measured enthalpies of sublimation (CRC Handbook, 2000), and a compound forms from its elements in rev-vdW-DF2. It has no spin–orbit coupling, whose lowering of a heavy atom would put deposition further downhill. No rate or simulation uses it. Against the tabulated enthalpies of 12 reductions of gaseous halides and oxides by H₂, the mean absolute error was 0.46 eV (20% of the mean size) in ωB97M-V, 0.55 (23%) in ωB97M(2) and 0.35 (15%) in CCSD(T). So ωB97M-V missed our pass mark (0.5 eV and 15%). On the 26 reactions by which the slabs' methods were checked, the mean absolute error was 0.72 eV (21% of the mean size) in ωB97M-V, 0.85 (25%) in ωB97M(2) and 0.32 (9.4%) in CCSD(T). On the 3 that burn ligands, the mean absolute error was 1.68 eV (2.7% of the mean size) in ωB97M-V, 1.68 (2.7%) in ωB97M(2) and 0.32 (2.1%) in CCSD(T) (on the 1 that gave a value). No scored case had Rh or Ir. The double hybrid ωB97M(2) can break down on Ni and Co complexes: it gives 4.0 eV for Ni(CO)4 → Ni + 4 CO, over twice CCSD(T)'s 1.9. No scored case had Co.", "enthalpy_at_25_°C_eV": {"CCSD(T)": 1.46, "ωB97M-V": 0.66, "ωB97M(2)": 1.64}}}, "doses": [{"dose": "Ni(dmap)2", "sum": "Ni(dmap)2(g) → Ni(s) + 2 CH3N(CH3)CH2C(CH3)O(g) + H2(g)", "steps": [{"step": "Ni(dmap)2(g) → Ni(dmap)2*", "rev-vdW-DF2": [-5.77, 0.0, 3.7, 3.7, 3.6], "r²SCAN+rVV10": [-5.92, 0.0, 3.7, 3.7, 3.6], "optB88-vdW": [-5.98, 0.0, 3.7, 3.7, 3.6], "RPBE": [-3.58, 0.0, 3.7, 3.7, 3.6]}, {"step": "Ni(dmap)2* → Ni(dmap)* + dmap*", "rev-vdW-DF2": [-0.78, 0.18, 11.1, 11.4, 11.6], "r²SCAN+rVV10": [-0.75, 0.26, 10.2, 10.7, 11.0], "optB88-vdW": [-0.75, 0.17, 11.1, 11.4, 11.6], "RPBE": [-0.98, 0.11, 11.8, 12.0, 12.1], "bonds_at_the_saddle": "Ni–O 3.02 Å", "log10_prefactor": 12.9}, {"step": "Ni(dmap)* → Ni* + dmap*", "rev-vdW-DF2": [0.17, 0.67, 6.5, 7.6, 8.5], "r²SCAN+rVV10": [0.3, 0.75, 5.6, 7.0, 7.9], "optB88-vdW": [0.14, 0.62, 6.9, 8.1, 8.8], "RPBE": [0.19, 0.61, 7.0, 8.1, 8.9], "bonds_at_the_saddle": "Ni–N 2.76 Å", "log10_prefactor": 13.5}, {"step": "dmap* → CH3N(CH3)CH2C(CH3)O* + H*", "times": "2", "rev-vdW-DF2": [-0.3, 0.93, 5.2, 6.6, 7.6], "r²SCAN+rVV10": [-0.31, 1.0, 4.4, 6.0, 7.1], "optB88-vdW": [-0.35, 0.93, 5.1, 6.5, 7.5], "RPBE": [-0.16, 0.95, 5.0, 6.4, 7.4], "bonds_at_the_saddle": "C–H 2.03 Å", "log10_prefactor": 14.7}, {"step": "CH3N(CH3)CH2C(CH3)O* → CH3N(CH3)CH2C(CH3)O(g)", "times": "2", "rev-vdW-DF2": [3.38, 3.38, -14.8, -8.6, -4.4], "r²SCAN+rVV10": [3.63, 3.63, -17.5, -10.9, -6.3], "optB88-vdW": [3.51, 3.51, -16.2, -9.8, -5.4], "RPBE": [1.82, 1.82, 1.8, 5.0, 7.3], "log10_prefactor": 21.1}, {"step": "2 H* → H2*", "rev-vdW-DF2": [1.0, 1.2, 0.7, 2.9, 4.5], "r²SCAN+rVV10": [1.13, 1.35, -0.9, 1.6, 3.4], "optB88-vdW": [1.07, 1.28, -0.2, 2.2, 3.9], "RPBE": [0.84, 1.16, 1.1, 3.3, 4.8], "bonds_at_the_saddle": "H–H 0.83 Å", "log10_prefactor": 13.5}, {"step": "H2* → H2(g)", "rev-vdW-DF2": [0.04, 0.04, 11.3, 11.2, 11.1], "r²SCAN+rVV10": [0.03, 0.03, 11.4, 11.3, 11.2], "optB88-vdW": [0.05, 0.05, 11.2, 11.1, 11.0], "RPBE": [0.0, 0.0, 11.7, 11.5, 11.4], "log10_prefactor": 11.5}, {"step": "Ni* → Ni(s)", "reaction_energy_eV": {"rev-vdW-DF2": 0.21, "r²SCAN+rVV10": -0.05, "optB88-vdW": 0.28, "RPBE": 0.38}}]}]}, "competing_reactions": {"fastest_steps_of_each_reactant_and_ligand": {"Ni(dmap)2*": [{"step": "Ni(dmap)2* → Ni(dmap)* + dmap*", "values": "as above"}, {"step": "Ni(dmap)2* → Ni(CH3N(CH3)CH2C(CH3)O)(dmap)* + H*", "rev-vdW-DF2": [0.04, 1.18, 2.6, 4.5, 5.8], "r²SCAN+rVV10": [0.02, 0.89, 5.7, 7.0, 8.0], "optB88-vdW": [-0.01, 1.17, 2.7, 4.6, 5.9], "RPBE": [0.24, 1.29, 1.5, 3.5, 5.0], "bonds_at_the_saddle": "C–H 1.96 Å", "log10_prefactor": 14.9}, {"step": "Ni(dmap)2* → Ni(dmap)2(g)", "rev-vdW-DF2": [5.77, 5.77, -42.0, -31.5, -24.1], "r²SCAN+rVV10": [5.92, 5.92, -43.6, -32.8, -25.2], "optB88-vdW": [5.98, 5.98, -44.3, -33.4, -25.7], "RPBE": [3.58, 3.58, -18.7, -12.2, -7.6], "log10_prefactor": 19.3}], "AlCl3*": [{"step": "AlCl3* → AlCl2* + Cl*", "rev-vdW-DF2": [-0.01, 0.26, 10.3, 10.7, 11.1], "r²SCAN+rVV10": [0.01, 0.34, 9.5, 10.1, 10.5], "optB88-vdW": [0.01, 0.26, 10.3, 10.8, 11.2], "RPBE": [-0.06, 0.24, 10.5, 11.0, 11.3], "bonds_at_the_saddle": "Al–Cl 3.29 Å", "log10_prefactor": 13.1}, {"step": "AlCl3* → AlCl3(g)", "rev-vdW-DF2": [2.74, 2.74, -12.0, -7.1, -3.7], "r²SCAN+rVV10": [2.91, 2.91, -13.8, -8.6, -5.0], "optB88-vdW": [2.8, 2.8, -12.7, -7.7, -4.2], "RPBE": [1.88, 1.88, -2.9, 0.4, 2.7], "log10_prefactor": 17.0}], "H2*": [{"step": "H2* → H2(g)", "values": "as above"}, {"step": "H2* → 2 H*", "rev-vdW-DF2": [-1.0, 0.2, 8.2, 8.5, 8.6], "r²SCAN+rVV10": [-1.13, 0.22, 7.9, 8.3, 8.5], "optB88-vdW": [-1.07, 0.22, 8.0, 8.3, 8.5], "RPBE": [-0.84, 0.32, 6.9, 7.4, 7.7], "bonds_at_the_saddle": "H–H 0.83 Å", "log10_prefactor": 10.2}], "dmap*": [{"step": "dmap* → CH3N(CH3)CH2C(CH3)O* + H*", "values": "as above"}]}, "the_precursor_alone": {"about": "One dose and purge of the precursor on the clean face at 400 °C, in rev-vdW-DF2's simulation.", "gases_given_off_less_taken_up_per_nm2": {"CH3N(CH3)CH2C(CH3)O(g)": 250000, "H2(g)": 120000, "Ni(dmap)2(g)": -120000, "CH3CCH(g)": 11, "CH3NCH2(g)": 10, "HCN(g)": 0.85, "Hdmap(g)": 0.76}, "left_on_each_nm2": {"Ni*": 12, "O*": 11, "Al(dmap)*": 1.2, "C*": 0.2}, "one_of_its_routes": "Ni(dmap)2(g) → Ni(s) + 2 CH3N(CH3)CH2C(CH3)O(g) + H2(g)", "steps": [{"step": "Ni(dmap)2(g) → Ni(dmap)2*", "values": "as above"}, {"step": "Ni(dmap)2* → Ni(dmap)* + dmap*", "values": "as above"}, {"step": "Ni(dmap)* → Ni* + dmap*", "values": "as above"}, {"step": "dmap* → CH3N(CH3)CH2C(CH3)O* + H*", "times": "2", "values": "as above"}, {"step": "CH3N(CH3)CH2C(CH3)O* → CH3N(CH3)CH2C(CH3)O(g)", "times": "2", "values": "as above"}, {"step": "2 H* → H2*", "values": "as above"}, {"step": "H2* → H2(g)", "values": "as above"}, {"step": "Ni* → Ni(s)", "values": "as above"}]}, "by_thermodynamics": {"about": "Each reactant's most favourable overall reaction by itself or with the film, whatever its rate, among the calculated solids and this network's gases, by rev-vdW-DF2's free energy at 300 °C.", "Ni(dmap)2": {"reaction": "59/6 NiAl(s) + Ni(dmap)2(g) → 13/6 Ni5Al3(s) + 2/3 Al2O3(s) + 2 AlN(s) + 4 C(s) + 6 CH4(g)", "electronic energy, and free energy at 200, 300 and 400 °C with each gas at 1 bar, in eV": {"rev-vdW-DF2": [-13.18, -16.65, -17.25, -17.84], "r²SCAN+rVV10": [-13.57, -17.03, -17.64, -18.23], "optB88-vdW": [-14.14, -17.61, -18.21, -18.8], "RPBE": [-12.12, -15.58, -16.19, -16.78]}, "agreement": "The functionals agree on the sign at 300 °C, where they differ by up to 2.02 eV, or 12% of its mean size."}, "AlCl3": {"reaction": "AlCl3(g) → 1/2 [AlCl3]2(g)", "electronic energy, and free energy at 200, 300 and 400 °C with each gas at 1 bar, in eV": {"rev-vdW-DF2": [-0.63, -0.22, -0.14, -0.06], "r²SCAN+rVV10": [-0.72, -0.3, -0.23, -0.15], "optB88-vdW": [-0.65, -0.24, -0.16, -0.08], "RPBE": [-0.46, -0.05, 0.03, 0.11]}, "agreement": "The functionals disagree on the sign at 300 °C, where they differ by up to 0.26 eV, or 186% of its mean size."}, "H2": "none"}, "decomposition_in_the_gas": {"method": "Single points in Gaussian bases in our DFT code, on PBE0-D3(BJ) structures, for the single steps that a search with the learned potential OrbMol-v2 found likeliest. Saddles have transition-state theory's rates, and bonds that break without one a ceiling, from rejoining at every collision. The rates are for 10 Pa of the vapour in 100 Pa of N2, and are forward ones alone, so less is lost where the products rejoin. Surfaces, chains and routes of several steps aren't counted, and can be far faster. Against 5 measured rates of silanes' and aluminium alkyls' eliminations at high pressure, the rates were off by a mean factor of 18.1 in ωB97M-V, 19.8 in PBE0-D3(BJ) and 86.0 in r²SCAN-D4. As free-energy barriers, in ωB97M-V, 8 differences between them of over 0.2 eV (0.68 on average) were 29% off, and 100% had the right sign. So ωB97M-V missed our pass mark (tenfold, with differences under 50% off and 85% right in sign). No transition metal's rate was checked, nor the slowing at low pressure. These rates aren't in the simulation.", "Ni(dmap)2": {"fastest_at_400_°C": "Ni(dmap)2 → NiH(dmap) + CH3N(CH3)CH2C(CH3)O", "doubts": ["Some of these results are doubtful; see the notes after them."], "log10 of the calculated channels' forward rate per second at 200, 300 and 400 °C": {"ωB97M-V": [-4.7, -1.4, 0.9], "PBE0-D3(BJ)": [-3.3, -0.3, 1.9], "r²SCAN-D4": [-3.3, 0.2, 2.5], "ωB97M(2)": [-8.7, -3.2, 0.1], "CCSD(T)": [-6.8, -1.6, 0.8]}, "notes_on_the_results": {"doubts": ["The total lacks Ni(dmap)2 → Ni(dmap)(CH3) + CH3N(CH3)CH2CHO, which has no rate but may be faster.", "The fastest channel, Ni(dmap)2 → NiH(dmap) + CH3N(CH3)CH2C(CH3)O, needs a change of spin, so its real rate may be lower by many powers of ten.", "ωB97M-V's energy of Ni(dmap)2 → NiH(dmap) + CH3N(CH3)CH2C(CH3)O is 44 kJ/mol below CCSD(T)'s 293 (both electronic), so the main value is unsure.", "The energy of Ni(dmap)2 → NiH(dmap) + CH3N(CH3)CH2C(CH3)O by ωB97M(2) lies 49 kJ/mol outside the other functionals' 243 to 262 (all electronic). Either side may be wrong."]}}, "AlCl3": {"fastest_at_400_°C": "AlCl3 → AlCl2 + Cl", "log10 of a ceiling on the calculated channels' forward rate per second at 200, 300 and 400 °C": {"ωB97M-V": [-40.4, -30.4, -24.0], "PBE0-D3(BJ)": [-38.6, -28.8, -22.6], "r²SCAN-D4": [-38.8, -29.1, -22.9], "ωB97M(2)": [-39.3, -29.6, -23.4], "CCSD(T)": [-39.3, -29.6, -23.4]}, "notes_on_the_results": {"doubts": ["The splitting of Al2Cl6 isn't counted as decomposition. In ωB97M-V, 0.134% of the formula units in 10 Pa are single AlCl3 at 100 °C, and 99.8% at 400 °C. The total lacks their reactions with each other, and the oligomers' own channels."]}}, "H2": {"fastest_at_400_°C": "H2 → 2 H", "log10 of a ceiling on the calculated channels' forward rate per second at 200, 300 and 400 °C": {"ωB97M-V": [-39.8, -31.6, -25.8], "PBE0-D3(BJ)": [-38.0, -30.1, -24.5], "r²SCAN-D4": [-39.4, -31.3, -25.6], "ωB97M(2)": [-39.8, -31.6, -25.8], "CCSD(T)": [-40.2, -31.9, -26.1]}}}}, "simulated_growth": {"about": "Simulated every 25 °C. Growth is the metal's atoms a nm² in the last cycle, and counts from 0.15. It's unlimited, as in chemical vapour deposition, if it's over 30 or if a dose of the precursor by itself still deposits over a quarter as much after 200 to 1,900 s of it, on the shared steps, which lack any traps or routes that this cycle's add. That deposit may then still be changing, by tenfold or more. What one reactant deposits otherwise is named at about that share, and etching is a net loss of the metal. Such rates assume an endless supply of gas. Self-limited growth needn't be saturated, since the cycle may clear the residues that stop a reactant by itself. A window is where growth is self-limited, the metal's share of the deposit is within 9 at.% of the film's, the precursor doesn't go on depositing with its residues, and no foreign solid is named. One is named only if it's favoured at the end of every dose (in unlimited growth, of the precursor's), among the elements and the incomplete set of compounds, nearly all binary, that were calculated. The face also has to hold over one atom a nm² of each of its foreign elements, even if only in whole ligands, so a solid may be favoured within a window too. Of several, the one that gains most for each of its atoms is named, though another may be more stable. All four functionals put every checked deposition from a halide, a carbonyl or RuO4 too far uphill, by about half of its enthalpy's mean size, so a lack of growth, or etching, may be false even where they agree.", "doubt": "Any metal from the precursor by itself grows at this compound face's rates, though it would soon cover the face, so such growth may be false. As the precursor lands, a ligand already lets go of much of its hold on the metal, so its binding includes that, and its first barriers aren't those of the whole molecule. Whether a search finds such a form is partly chance, and can make similar precursors' binding differ by over 2 eV. The precursor's carbon has no sink in the model's main runs, so any that stays shuts the face, and limits the growth by assumption. A lack of deposition by the precursor alone, or a window's upper end, is therefore no sign that it's stable. In the other limit, if its carbon can also become graphite with no barrier, which may be too easy, the precursor alone first goes on depositing at 50 °C in rev-vdW-DF2. Only bare C atoms and chains become graphite, so any other fragments can jam the face, and delay that by over 100 K. Near or below the simulated amounts of O*, DFT's layers rebuild the face or react, so their saturation is unsure, and a real face may go on reacting.", "rev-vdW-DF2": {"outcomes": {"50 °C": "unlimited growth, off the film's composition, with solid Al2O3 favoured", "75 to 125 °C": "unlimited growth, off the film's composition, with solid C favoured", "150 to 225 °C": "unlimited growth, off the film's composition, with solid Al2O3 favoured", "250 to 650 °C": "unlimited growth, off the film's composition"}, "°C": [100, 150, 200, 250, 300, 350, 400], "Ni in a cycle": [52, 290, 2000, 13000, 89000, 130000, 83000], "Al in a cycle": [0, 0.072, 0.24, 0.42, 0.65, 0.92, 1.2], "Ni from the precursor alone, with no sink for its carbon": [210, 240, 2000, 12000, 70000, 100000, 18000], "Ni from the precursor alone, if its residues can form solids, and its carbon graphite, with no barrier": [210, 240, 2000, 12000, 70000, 100000, 18000], "still_changing_in_the_last_cycle": "100, 150, 250 to 300 and 400 to 500 °C", "C left in broken ligands by its first dose": [0.1, 6.2, 9.6, 8.3, 7.2, 3.3, 0.29]}, "r²SCAN+rVV10": {"outcomes": {"50 °C": "unlimited growth, off the film's composition, with solid Al2O3 favoured", "75 to 150 °C": "unlimited growth, off the film's composition, with solid C favoured", "175 to 250 °C": "unlimited growth, off the film's composition, with solid Al2O3 favoured", "275 to 300 °C": "unlimited growth, off the film's composition, with solid C favoured", "325 to 500 °C": "unlimited growth, off the film's composition, with solid Al2O3 favoured", "525 to 650 °C": "unlimited growth, off the film's composition"}, "°C": [100, 150, 200, 250, 300, 350, 400], "Ni in a cycle": [8.5, 25, 220, 5500, 55000, 98000, 49000], "Al in a cycle": [0, 0.0065, 0.036, 0.15, 0.34, 0.52, 0.65], "Ni from the precursor alone, with no sink for its carbon": [13, 28, 190, 4500, 50000, 31000, 9600], "Ni from the precursor alone, if its residues can form solids, and its carbon graphite, with no barrier": [13, 28, 190, 4500, 50000, 31000, 9600], "still_changing_in_the_last_cycle": "100 and 175 to 575 °C", "C left in broken ligands by its first dose": [0.046, 3.1, 9.4, 8.6, 7.8, 4.7, 0.021]}, "optB88-vdW": {"outcomes": {"50 to 125 °C": "unlimited growth, off the film's composition, with solid C favoured", "150 to 225 °C": "unlimited growth, off the film's composition, with solid Al2O3 favoured", "250 °C": "unlimited growth, off the film's composition, with solid C favoured", "275 to 300 °C": "unlimited growth, off the film's composition, with solid Al2O3 favoured", "325 to 650 °C": "unlimited growth, off the film's composition"}, "°C": [100, 150, 200, 250, 300, 350, 400], "Ni in a cycle": [4.6, 120, 910, 10000, 35000, 80000, 28000], "Al in a cycle": [0, 0.02, 0.15, 0.35, 0.53, 0.8, 1.0], "Ni from the precursor alone, with no sink for its carbon": [23, 82, 900, 6600, 30000, 31000, 8000], "Ni from the precursor alone, if its residues can form solids, and its carbon graphite, with no barrier": [23, 82, 900, 6500, 30000, 31000, 8000], "still_changing_in_the_last_cycle": "75, 125 to 175, 250 to 300, 350 to 525 and 600 to 650 °C", "C left in broken ligands by its first dose": [2.1, 11, 9.6, 9.1, 3.8, 0.44, 0.46]}, "RPBE": {"outcomes": {"50 to 75 °C": "no growth of NiAl", "100 °C": "no growth of NiAl, with solid C favoured", "125 to 250 °C": "unlimited growth, off the film's composition, with solid C favoured", "275 to 350 °C": "unlimited growth, off the film's composition, with solid C favoured; the precursor by itself deposits more if its residues can form Ni3C (which is unstable to its elements at 300 °C, and so stands for an impure film)", "375 °C": "unlimited growth, off the film's composition; the precursor by itself deposits more if its residues can form Ni3C (which is unstable to its elements at 300 °C, and so stands for an impure film)", "400 °C": "unlimited growth, off the film's composition, with solid C favoured; the precursor by itself deposits more if its residues can form Ni3C (which is unstable to its elements at 300 °C, and so stands for an impure film)", "425 to 650 °C": "unlimited growth, off the film's composition"}, "°C": [100, 150, 200, 250, 300, 350, 400], "Ni in a cycle": [0.1, 0.98, 12, 220, 2200, 3900, 12000], "Al in a cycle": [0, 0, 0.28, 0.63, 0.68, 0.61, 0.58], "Ni from the precursor alone, with no sink for its carbon": [0.05, 1.0, 9.2, 140, 1900, 3100, 3500], "the same if its residues can form solids": [0.05, 1.0, 9.4, 170, 2500, 17000, 16000], "Ni from the precursor alone, if its residues can form solids, and its carbon graphite, with no barrier": [0.05, 1.0, 8.7, 120, 1500, 8100, 15000], "still_changing_in_the_last_cycle": "150 and 325 to 550 °C", "C left in broken ligands by its first dose": [0.067, 5.0, 5.0, 4.1, 3.4, 3.0, 1.6], "at_100_°C_where_the_cycles_give_no_growth": {"left_on_each_nm2": {"Ni*": 12, "NiCl2*": 3.3, "H*": 2.7, "Ni(dmap)*": 2.0}, "most_limiting_step": "dmap* → CH3N(CH3)CH2C(CH3)O* + H*, in the dose and purge of Ni(dmap)2. Its barrier on the bare face is 0.95 eV. Made ten times faster both ways, it raises the growth a few cycles later from 0.1 to 0.25, the most of 8 tried that pile up no residue. Over the last 20 of 200 more cycles the mean growth is 0.25 with that haste, and 0.11 without."}}, "rev-vdW-DF2, if every adsorbate crowds every other": {"50 to 125 °C": "no growth of NiAl", "150 to 350 °C": "unlimited growth, off the film's composition, with solid C favoured", "375 to 650 °C": "unlimited growth, off the film's composition"}, "rev-vdW-DF2, if a metal atom can join or leave the film with one halogen, as at a kink": {"50 °C": "unlimited growth, off the film's composition, with solid Al2O3 favoured", "75 to 125 °C": "unlimited growth, off the film's composition, with solid C favoured", "150 to 225 °C": "unlimited growth, off the film's composition, with solid Al2O3 favoured", "250 to 650 °C": "unlimited growth, off the film's composition"}}, "one_simulated_cycle": {"about": "Cycle 100 of rev-vdW-DF2's simulation at 50 °C, on each nm². Only the largest amounts are given.", "doses": [{"dose": "Ni(dmap)2", "gases_given_off_less_taken_up": {"CH3N(CH3)CH2C(CH3)O(g)": 16, "Ni(dmap)2(g)": -7.9, "H2(g)": 7.7, "Hdmap(g)": 0.017}, "left_after_its_purge": {"Ni*": 12, "Cl*": 8.4, "H*": 6.2, "Ni(dmap)*": 2.5, "NiCl2*": 0.27}, "change_in_solids": {"Ni(s)": 7.9}}, {"dose": "AlCl3", "gases_given_off_less_taken_up": {"H2(g)": 0.27}, "left_after_its_purge": {"Ni*": 12, "Cl*": 8.4, "H*": 5.7, "Ni(dmap)*": 2.5, "NiCl2*": 0.26}, "change_in_solids": {}}, {"dose": "H2", "gases_given_off_less_taken_up": {"H2(g)": -0.11}, "left_after_its_purge": {"Ni*": 12, "Cl*": 8.4, "H*": 5.9, "Ni(dmap)*": 2.5, "NiCl2*": 0.26}, "change_in_solids": {}}]}, "simulated_window_up_to_400_°C": {"rev-vdW-DF2": "none", "r²SCAN+rVV10": "none", "optB88-vdW": "none", "RPBE": "none", "agreement": "No functional has one.", "rev-vdW-DF2, if every adsorbate crowds every other": "none", "rev-vdW-DF2, if the steps whose tops weren't found have no barrier": "none", "rev-vdW-DF2, if a metal atom can join or leave the film with one halogen, as at a kink": "none"}}